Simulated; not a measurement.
{"formula": "Na3In(PO4)2", "space_group": "C2/m", "property": "lattice thermal conductivity", "of": {"temperature_K": 300}, "method": {"name": "harmonic phonons by finite displacements in r²SCAN", "program": "Our DFT code for the forces and phonopy 4.13 for the interpolation, with our own scripts for the force constants and sums", "known_error": "In our tests of r²SCAN, 11 of 136 crystals with a measured structure had an imaginary mode, and in 7 crystals whose lowest mode was at 20i to 73i cm⁻¹, VASP's lay within 9 cm⁻¹ of it."}, "notes": ["Wavevectors q are in the reciprocal axes of the conventional cell.", "The remaining notes are on the crystal's structure and ground state.", "The gap in r²SCAN is typically 20 to 30% too narrow, by our tests."], "caution": "Some of these results are doubtful; see the notes after them.", "values": {"conductivity_W_per_m_K": null}, "structure": {"cell": {"a": 8.635, "b": 5.466, "c": 7.023, "beta": 90.14}, "sites": [["Na", "2a", 0, 0, 0], ["Na", "4i", 0.3104, 0, 0.7854], ["In", "2c", 0, 0, 0.5], ["P", "4i", 0.3469, 0, 0.2775], ["O", "4i", 0.2454, 0, 0.4571], ["O", "4i", 0.2493, 0, 0.099], ["O", "8j", 0.0452, 0.2701, 0.7213]], "relaxed_in": "r²SCAN", "starting_structure": "a calculated one from the Materials Project"}, "ground_state": {"method": "r²SCAN", "program": "our DFT code", "energy_above_hull_meV_per_atom": 0, "magnetic_order": "none"}, "notes_on_the_results": {"notes": ["No conductivity was calculated, since the Boltzmann equation needs every phonon to be real.", "There are imaginary modes at 1 of the 6 wavevectors that were calculated. The lowest calculated mode is 25i cm⁻¹ at q = (0, 0, 1/2). It has 66% of its kinetic energy on O and 34% on Na. O moves furthest. So the crystal would probably distort at 0 K, unless zero-point motion prevents it. Heat can make such a structure stable, which harmonic phonons can't show."]}, "run_times": {"this_property": ["Our DFT code, r²SCAN single point, 69 runs: from 10 s (14 atoms, 64 k-points) to 31 s (28 atoms, 32 k-points) on 4 vCPUs (AMD EPYC), summing to 24 min.", "Our DFT code, r²SCAN single point, 49 runs (28 atoms, 32 k-points): 7 to 24 s each on 16 vCPUs, summing to 7.7 min.", "Our DFT code, r²SCAN DFPT permittivity and Born charges with their ground state (14 atoms, 64 k-points, further k-points of its own for the field's response): 13 s on 16 vCPUs (AMD EPYC).", "phonopy, phonon spectrum and thermal properties from given force constants (14 atoms): 5 s on 4 vCPUs (AMD EPYC).", "phonopy, phonon density of states from given force constants (14 atoms): 3 s on 4 vCPUs (AMD EPYC).", "Together these used 3.7 vCPU-hours."]}}